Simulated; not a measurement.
{"formula": "Ba3MgPu2O9", "space_group": "P-3m1", "property": "band gap", "method": {"name": "HSE06, without phonons or spin–orbit coupling", "program": "dft", "known_error": "We have no test on such magnets, and in our tests on four magnetic dioxides of actinides HSE06 missed the measured gap by 0.3 eV on average."}, "notes": ["Whether the gap is direct is judged in the zone of the magnetic cell, which is twice as large as the crystal's primitive cell and folds its bands.", "Spin–orbit coupling, which is left out, splits a partly filled f shell, and may change this gap markedly.", "The remaining notes are on the crystal's structure and ground state.", "A partly filled 5f shell has several states in r²SCAN, and a calculation can end in one that is up to 0.1 eV per atom above the lowest, with another gap and another ranking of the magnetic orders.", "r²SCAN puts the filled 5f levels of plutonium too high and the empty ones too low, so the real gap may be much wider than r²SCAN's, as it was by 1.5 to 2 eV in our tests of three dioxides.", "r²SCAN can choose the wrong magnetic order, or give one to a crystal that really has none."], "caution": "The crystal's structure or ground state is in some doubt; see the notes after the results.", "values": {"band_gap_eV": 2.91, "gap_type": "indirect, but nearly direct", "least_direct_gap_eV": 2.93, "band_gap_with_spin_orbit_eV": null}, "structure": {"cell": {"a": 5.995, "c": 7.387}, "sites": [["Ba", "1a", 0, 0, 0], ["Ba", "2d", "1/3", "2/3", 0.3445], ["Mg", "1b", 0, 0, 0.5], ["Pu", "2d", "1/3", "2/3", 0.8224], ["O", "3e", 0.5, 0, 0], ["O", "6i", 0.1671, 0.8329, 0.6657]], "relaxed_in": "r²SCAN", "starting_structure": "a calculated one from the Alexandria database"}, "ground_state": {"method": "r²SCAN", "program": "dft", "energy_above_hull_meV_per_atom": 5, "band_gap_eV": 1.06, "band_gap_with_spin_orbit_eV": 1.04, "magnetic_order": "antiferromagnetic"}, "notes_on_the_results": {"notes": ["HSE06 with spin–orbit coupling isn't set up here for magnets. The change that the coupling makes in r²SCAN would leave a gap of 2.89 eV, but what it does to this partly filled shell there needn't hold in HSE06.", "The remaining notes are on the crystal's structure and ground state.", "The ground state's moments on plutonium are the spins alone, without the orbital moments that spin–orbit coupling brings. The real moments on plutonium, and their order, may be quite different, or they may vanish."]}, "run_times": {"this_property": ["HSE06 single point with band energies, 2 runs (30 atoms, 36 k-points, bands at 4 k-points, spin-polarised): 8.7 to 44 min each on 32 vCPUs.", "PBEsol+U single point, 2 runs (30 atoms, 9 k-points, spin-polarised): 13 to 29 s each on 4 vCPUs (AMD EPYC).", "PBEsol+U search for the lowest filling of the orbitals (30 atoms, 9 k-points, spin-polarised, light settings): 7.0 min on 4 vCPUs (AMD EPYC).", "Together these used 29 vCPU-hours."]}}